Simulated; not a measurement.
{"formula": "LaRuSn2", "space_group": "Cmcm", "property": "relaxed structure and formation energy", "method": {"name": "r²SCAN", "program": "dft", "known_error": "On alloys and other crystals with few anions or none in our tests, it missed measured formation enthalpies by 0.05 eV per atom and volumes by 1.5% on average. Its competing phases and elements may have used any of our builds. Put on one zero, their energies agreed within 0.13 meV per atom in nine of ten, but about one magnetic run in fifty ended in another state."}, "notes": ["The values with spin–orbit coupling rest on a further run, with no atom moved. All the others leave it out.", "The hull is built from a list of measured and predicted phases of these elements, in the same method. Most of those were relaxed by a learned potential and then loosely by DFT, which in a few left the potential's cell as it was.", "In our tests the cohesive energies of 22 transition metals missed by 0.4 eV per atom on average, and a compound carries its elements' errors in proportion.", "The states at the Fermi level are averaged over about 0.1 eV.", "The formation energy is relative to double hcp La, hcp Ru and grey Sn.", "r²SCAN puts grey tin, the reference for Sn, about 0.1 eV per atom too far below white tin, the metal (against the real difference in Mehl et al., arXiv:2010.07168). So a metal's formation energy can be about 0.1 eV too high for each Sn atom, as our fit to measured intermetallics also finds, with a wide scatter. That changes its energy above the hull only where elemental Sn is a competing phase."], "caution": "Some of these results are doubtful; see the notes after them.", "structure": {"cell": {"a": 4.397, "b": 11.239, "c": 7.636}, "sites": [["La", "4c", 0, 0.0673, 0.25], ["Ru", "4c", 0, 0.7868, 0.25], ["Sn", "8f", 0, 0.3499, 0.0505]], "relaxed_in": "r²SCAN", "before_relaxation": {"source": "a calculated one from the Alexandria database", "space_group": "Cmcm", "cell": {"a": 4.413, "b": 11.13, "c": 7.732}, "sites": [["La", "4c", 0, 0.0691, 0.25], ["Ru", "4c", 0, 0.7873, 0.25], ["Sn", "8f", 0, 0.3523, 0.0498]]}}, "values": {"formation_energy_eV_per_atom": -0.578, "energy_above_hull_meV_per_atom": 18, "cohesive_energy_eV_per_atom": 4.77, "band_gap_eV": 0.0, "states_at_fermi_level_per_eV_per_atom": 0.51, "unenhanced_sommerfeld_coefficient_mJ_per_K2_per_mol_of_atoms": 1.2, "density_g_per_cm3": 8.4, "volume_Å3_per_atom": 23.59, "magnetic_order": "none", "formation_energy_with_spin_orbit_eV_per_atom": -0.579, "band_gap_with_spin_orbit_eV": 0.0, "states_at_fermi_level_with_spin_orbit_per_eV_per_atom": 0.51, "dimensions_of_bonding": 3, "is_polar": false, "nearest_neighbours_Å": {"Ru–Sn": 2.76, "La–Ru": 3.15}, "neighbours": {"La": "3 Ru (1 at 3.15 and 2 at 3.30 Å) and 10 Sn (4 at 3.31, 2 at 3.52 and 4 at 3.62 Å)", "Ru": "6 Sn (2 at 2.76 and 4 at 2.77 Å) and 3 La (1 at 3.15 and 2 at 3.30 Å)", "Sn": "3 Ru (1 at 2.76 and 2 at 2.77 Å), 4 Sn (1 at 3.05, 2 at 3.24 and 1 at 3.46 Å) and 5 La (2 at 3.31, 1 at 3.52 and 2 at 3.62 Å)"}, "lowest_mixture_of_other_formulas": [{"formula": "La2RuSn4", "space_group": "Pnma", "share_of_atoms": 0.875, "formation_energy_eV_per_atom": -0.681, "structure_is_by_analogy": true}, {"formula": "Ru", "share_of_atoms": 0.125}], "energy_above_that_mixture_meV_per_atom": 18}, "notes_on_the_results": {"notes": ["DFT reaches this structure both by itself and after a learned potential has taken the relaxation's first steps. No distortion of lower symmetry was looked for, except any that an order of spins or orbitals brings, so the crystal may be unstable against one.", "Learned potentials relaxed some other structures of this formula and put them higher, and DFT didn't calculate them, so one may still be lower.", "No lower state came from starting with parallel or opposed spins."]}, "run_times": {"relaxation_and_ground_state": ["The learned potential PET-MAD, first guess at the structure, which DFT may not use (8 atoms): 10 s on 4 vCPUs (Intel Xeon).", "r²SCAN single point, 8 runs (8 atoms): from 12 s (192 k-points, light settings) to 33 s (192 k-points, spin-polarised, light settings) on 4 vCPUs (AMD EPYC), summing to 2.6 min.", "r²SCAN single point, 4 runs (16 atoms, 96 k-points, spin-polarised, light settings): 14 to 16 s each on 16 vCPUs (AMD EPYC), summing to 59 s.", "r²SCAN relaxation, 2 runs (8 atoms): 16 s (240 k-points, 6 steps) and 17 s (540 k-points, 5 steps) on 16 vCPUs (AMD EPYC).", "r²SCAN relaxation (8 atoms, 80 k-points, 4 steps): 20 s on 4 vCPUs (AMD EPYC).", "r²SCAN single point with band energies (8 atoms, 240 k-points, bands at 217 k-points): 13 s on 16 vCPUs (AMD EPYC).", "r²SCAN single point with density of states (8 atoms, 108 k-points, 864-point k-mesh for the density of states): 27 s on 4 vCPUs (AMD EPYC).", "r²SCAN+SOC single point with density of states (8 atoms, 108 k-points, 864-point k-mesh for the density of states): 29 s on 16 vCPUs (AMD EPYC).", "Together these used 50 vCPU-minutes."]}}